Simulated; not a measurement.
{"formula": "ZrMn2Si2", "space_group": "I4/mmm", "property": "electric field gradients and quadrupole couplings", "method": {"name": "r²SCAN", "program": "dft", "known_error": "In our tests on 74 crystals, none a known magnet or with a U, 83 quadrupole couplings lay typically 10% from the measured ones, but small ones can be far off, and in four salts with nearly degenerate d orbitals Fe's Mössbauer splittings were mostly 1.6 to 3 times too large."}, "notes": ["The gradients are for atoms at rest. Vzz is the tensor's principal value of largest size. A coupling is the size of eQVzz/h, for the isotope's tabulated quadrupole moment Q (Stone, IAEA, INDC(NDS)-0833, 2021).", "The gradients are those of the magnetic state, whose order, uneven filling of the orbitals or slight distortion can give a site a gradient or an asymmetry that the structure's symmetry forbids. Where it makes a site's atoms differ, the largest is given. An NQR line leaves out the hyperfine field of that order, which would split it.", "The remaining notes are on the crystal's structure and ground state.", "r²SCAN can give a metal moments that are too large, or that the real one lacks, and can choose the wrong order."], "caution": "Some of these results are doubtful; see the notes after them.", "structure": {"cell": {"a": 3.725, "c": 10.435}, "sites": [["Zr", "2a", 0, 0, 0], ["Mn", "4d", 0, 0.5, 0.25], ["Si", "4e", 0, 0, 0.3883]], "relaxed_in": "r²SCAN", "starting_structure": "a calculated one from the Open Quantum Materials Database"}, "values": {"sites": {"Zr": {"Vzz_1e21_V_per_m2": -3.33, "asymmetry": 0.0, "isotope": "91Zr", "quadrupole_coupling_size_MHz": 14.2, "highest_NQR_line_MHz": 4.26}, "Mn": {"Vzz_1e21_V_per_m2": 3.01, "asymmetry": 0.0, "Vzz_axis": "along c", "isotope": "55Mn", "quadrupole_coupling_size_MHz": 24.0, "highest_NQR_line_MHz": 7.21}, "Si": {"Vzz_1e21_V_per_m2": 0.7, "asymmetry": 0.0}}}, "ground_state": {"method": "r²SCAN", "program": "dft", "energy_above_hull_meV_per_atom": 0, "magnetic_order": "ferromagnetic"}, "notes_on_the_results": {"notes": ["By Löwdin's projections, Mn's d orbitals hold 5.92 electrons, and dxy + dx²−y² − (dxz + dyz)/2 − dz² is +0.05, with z along the axis of Vzz. These counts move charge from anions to cations, so they compare only between sites with like neighbours, and to about 0.03 electron. A positive imbalance makes Vzz more positive, but uneven p orbitals, which aren't counted, often outweigh it.", "At Zr and Si, a coarser mesh of k-points may change the gradient by up to a quarter, or by 0.04 × 10²¹ V/m² where it is small."]}, "run_times": {"this_property": ["r²SCAN single point with electric field gradients (5 atoms, 6,561 k-points, spin-polarised): 41 s on 16 vCPUs (AMD EPYC).", "r²SCAN single point with electric field gradients (5 atoms, 2,700 k-points, spin-polarised): 47 s on 4 vCPUs (AMD EPYC).", "r²SCAN single point (5 atoms, 1,568 k-points, spin-polarised): 37 s on 4 vCPUs (AMD EPYC).", "Together these used 17 vCPU-minutes."]}}